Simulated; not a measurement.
{"formula": "Ca5Mg", "space_group": "P4/mmm", "property": "electric field gradients and quadrupole couplings", "method": {"name": "r²SCAN", "program": "our DFT code", "known_error": "In our tests on 74 crystals, 83 quadrupole couplings of various elements lay typically 10% from the measured ones, and within 25% four times in five, though small ones can be far off."}, "notes": ["The gradients are for atoms at rest. Vzz is the tensor's principal value of largest size. A coupling is the size of eQVzz/h, for the isotope's tabulated quadrupole moment Q (Stone, IAEA, INDC(NDS)-0833, 2021). A site's number counts its element's sites in the structure's order."], "caution": "Some of these results are doubtful; see the notes after them.", "values": {"sites": {"Ca1": {"Vzz_1e21_V_per_m2": 0.16, "asymmetry": 0.0, "isotope": "43Ca", "quadrupole_coupling_size_MHz": 0.155, "highest_NQR_line_MHz": 0.033}, "Ca2": {"Vzz_1e21_V_per_m2": 0.17, "asymmetry": 0.0, "isotope": "43Ca", "quadrupole_coupling_size_MHz": 0.17, "highest_NQR_line_MHz": 0.037}, "Ca3": {"Vzz_1e21_V_per_m2": 0.1, "asymmetry": 0.0, "isotope": "43Ca", "quadrupole_coupling_size_MHz": 0.103, "highest_NQR_line_MHz": 0.022}, "Mg": {"Vzz_1e21_V_per_m2": 0.05, "asymmetry": 0.0, "Vzz_axis": "along c", "isotope": "25Mg", "quadrupole_coupling_size_MHz": 0.248, "highest_NQR_line_MHz": 0.074}}}, "structure": {"cell": {"a": 4.017, "c": 14.62}, "sites": [["Ca", "1a", 0, 0, 0], ["Ca", "2g", 0, 0, 0.3676], ["Ca", "2h", 0.5, 0.5, 0.1837], ["Mg", "1d", 0.5, 0.5, 0.5]], "relaxed_in": "r²SCAN", "starting_structure": "a calculated one from the Alexandria database"}, "ground_state": {"method": "r²SCAN", "program": "our DFT code", "energy_above_hull_meV_per_atom": 11, "magnetic_order": "none"}, "repeats": [{"of": "a calculation of field gradients", "report": ["Electric field gradients at Mg, by VASP in r²SCAN, for the crystal at rest. Vzz is the tensor's principal value of largest size, in 10²¹ V/m², and η its asymmetry. C_Q is the size of eQVzz/h, for ²⁵Mg, which has spin 5/2 and Q = +199 mb. Every atom is held where it was in our DFT code's calculation of the field gradients.", "Mg: Vzz = +0.061 along c and η = 0, so ²⁵Mg has C_Q = 0.295 MHz and its highest NQR line at 0.088 MHz. A coarser mesh of k-points changes it by 48%.", "Vzz at other sites: Ca1 +0.15, Ca2 +0.16, Ca3 +0.09.", "In our tests in r²SCAN, gradients of under 10²¹ V/m² differed between the two codes by 0.09 × 10²¹ or more at one site in ten.", "The number of sites follows from the structure, which the repeat holds, so it isn't checked."]}], "notes_on_the_results": {"notes": ["At Mg, a coarser mesh of k-points changes the gradient by 53%.", "At Ca1, Ca2 and Ca3, a coarser mesh of k-points may change the gradient by up to a quarter, or by 0.04 × 10²¹ V/m² where it is small."]}, "run_times": {"this_property": ["Our DFT code, r²SCAN single point with electric field gradients (6 atoms, 1,600 k-points): 8 s on 16 vCPUs (AMD EPYC).", "Our DFT code, r²SCAN single point with electric field gradients (6 atoms, 726 k-points): 13 s on 4 vCPUs (AMD EPYC).", "Together these used 3.0 vCPU-minutes."]}}